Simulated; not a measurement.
{"formula": "WH", "space_group": "P6_3/mmc", "property": "orbital make-up of the electronic states", "method": {"name": "r²SCAN, with Löwdin's projections of the states", "program": "our DFT code", "known_error": "In our tests on 61 crystals, our DFT code and VASP agreed within 0.05 eV on a centre and 1 point on a share nine times in ten, but another choice of orbitals often changes a share by 10 to 60% of itself, and typically moves a centre by 0.1 eV, or by 0.3 for an early metal's d and 0.7 for a metal's p."}, "notes": ["Our DFT code projects the states on free atoms' orbitals, made orthogonal by Löwdin's method, and our own script averages over energy, so counts and shares are approximate.", "A shell's centre is the mean energy of the middle 80% of its filled states, over all its element's atoms, and its marks are the means around their 10% and 90% points. Its count includes its share of the bonds, so a formally empty shell has one too.", "Energies are from the Fermi level, and states are counted down to −12 eV, or −17 for W 5d. A shell may have gaps between its marks, so its centre is a mean and needn't be a level. Weight in a distant band can pull a mark far out, and the centre too.", "Densities of states are of both spins, and are converged to about 5%, except beside narrow peaks and in dips. Those at the Fermi level are averaged over about 0.1 eV, so beside a steep edge they take in its tail.", "The rest of the states lies in shells that aren't named, such as most elements' outer s, or in no orbital, as between the atoms. Most metals' empty p shells aren't projected on, so their neighbours' counts and shares take in part of that weight.", "These states are calculated without spin–orbit coupling, which would split W 5d."], "values": {"filled_shells": {"W 5d": {"electrons_per_atom": 5.1, "centre_eV": -2.77, "lower_mark_eV": -7.6, "upper_mark_eV": -0.6}, "H 1s": {"electrons_per_atom": 1.0, "centre_eV": -8.18, "lower_mark_eV": -10.1, "upper_mark_eV": -3.4}}, "states_at_the_fermi_level_per_eV_per_atom": 0.29, "mean_states_per_eV_per_atom_in_ranges_from_the_fermi_level": {"−1.5 to 0 eV": 0.56, "−0.3 to 0 eV": 0.32, "0 to 0.3 eV": 0.29, "0 to 1.5 eV": 0.28}, "shares_at_the_fermi_level_percent": {"W 5d": 95, "H 1s": 1, "the rest": 4}, "states_at_the_fermi_level_per_eV_per_atom_of_its_element": {"W 5d": 0.55, "H 1s": 0.007}}, "structure": {"cell": {"a": 2.927, "c": 4.734}, "sites": [["W", "2c", "1/3", "2/3", 0.25], ["H", "2a", 0, 0, 0]], "relaxed_in": "r²SCAN", "starting_structure": "a calculated one from the Open Quantum Materials Database"}, "ground_state": {"method": "r²SCAN", "program": "our DFT code", "energy_above_hull_meV_per_atom": 191, "magnetic_order": "none"}, "notes_on_the_results": {"notes": ["Within 1.5 eV of the Fermi level the density of states, per eV and atom and averaged over about 0.1 eV, is highest (0.69) at −0.55 eV. It stays above half of that from −2.43 to −0.18 eV, which reaches beyond those 1.5 eV. Within 1.5 eV of the Fermi level it is lowest (0.26) at +1.30 eV."]}, "run_times": {"this_property": ["Our DFT code, r²SCAN single point with density of states (4 atoms, 1,568 k-points, 9,464-point k-mesh for the density of states): 8 s on 4 vCPUs (AMD EPYC)."]}}